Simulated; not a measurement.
{"property": "capture of carriers at a defect's level", "host": "β-Ga₂O₃", "formula": "Ga2O3", "space_group": "C2/m", "defect": "Al on a site of Ga next to Ca on a site of Ga", "symbol": "Al_Ga–Ca_Ga", "level": "(0/-1)", "lies_on": "site 2 of Ga's 2 kinds (6 O at a mean 2.00 Å in the crystal) and site 2 of Ga's 2 kinds (6 O at a mean 2.00 Å in the crystal)", "series": ["Capture at the levels of Al_Ga–Ca_Ga in β-Ga₂O₃", "Capture at the (0/-1) level of Al_Ga in β-Ga₂O₃, alone and with a neighbouring defect", "Capture at the (0/-1) level of Ca_Ga in β-Ga₂O₃, alone and with a neighbouring defect"], "method": "Every value is calculated by DFT, and not measured, in our plane-wave PAW DFT code. Each is under its method's name: the screened hybrid HSE06; DD-r²SCAN, which is r²SCAN with a share of 1/ε∞ = 0.265 of unscreened exact exchange; the middle-range hybrid HISS; or plain r²SCAN, whose gap is too narrow. The cell has 170 sites, on r²SCAN's lattice, with one mean-value k-point and smooth cutoffs centred on 510 eV (HSE06 and HISS) and 540 eV (DD-r²SCAN and r²SCAN). Each charge's start came from a search of many sites, shapes and spins in r²SCAN and HSE06, on an earlier build. HSE06 relaxed those starts. To find two states that a downhill path joins, one charge's structure is then given the other charge and relaxed. Each method relaxed both states at those spins, and followed each along the line through the minima, with closed shells kept unpolarised. Lower electronic states were searched for at both minima's structures, and not at the other points. The points take a looser SCF tolerance than the default, which moved a test's energy by under 0.2 meV. Where the carrier leaves its orbital on the defect, the difference of the two curves is extended as a straight line. Levels have Kumagai and Oba's correction (Phys. Rev. B 89, 195205), and count from that method's own band edges. The ions beyond the cell are added, as a second vibration that a point charge displaces, to the relaxation energies, Huang–Rhys factors, light, barriers and cross-sections. Cross-sections follow Alkauskas, Yan and Van de Walle (Phys. Rev. B 90, 075202), on each method's anharmonic curves. All take HSE06's electron–phonon coupling with the bands within 26 meV of the edge, uncorrected for the cell's charge, and a point charge's Sommerfeld factor at HSE06's harmonic mean mass. That analysis is by our own code. There is no spin–orbit coupling, dispersion term, vibrational entropy or narrowing of the gap by vibrations.", "lab_check": {"result": "This kind missed most of the marks that were set before it was compared with measurements. Only its levels passed. The figures are HSE06's, mostly for Si, Ge and GaN, and no gate oxide or silicon nitride was checked.", "levels": "Passed in HSE06 and DD-r²SCAN, and missed in the other two. 55 of 57 were found, and missed by 0.13 eV on average (10% of the gap), and by up to 0.67. DD-r²SCAN's missed by 0.13, HISS's by 0.18 and r²SCAN's by 0.28. Differences within a host missed by 0.14 eV, which is 90% of their mean size, though those over 0.2 eV had the right sign in 93% of pairs. The only three in oxides (Ga₂O₃ and ZnO) were all about 0.4 eV too shallow (34 to 71% of their depth). HSE06's gaps of GaN and AlN are 8% too narrow, and the other hybrids' 5 to 16% too wide. Oxides' gaps may be further off.", "relaxation_energies": "Missed. 20 were too large by 0.17 eV on average (53% of the measured mean), as an offset and not a factor, and the other hybrids' were larger still. In GaN about 0.07 eV of that comes from how the measured ones are defined. Changes within a host were good to 28%, and those over 0.1 eV had the right sign in 96% of pairs. Ten phonon energies were 37% too low, largely as they leave out the ions beyond the cell.", "light": "Missed. All 16 energies were too low, by 0.45 eV on average (17%; DD-r²SCAN's missed by 12% and HISS's by 11%) and by up to 1.3 in ZnO, though changes over 0.2 eV within a host all had the right sign. Ten widths in GaN were within 11% on average, but their order was unreliable.", "cross_sections": "Missed badly. 30 of 44 got a value. The 16 that release under three times their relaxation energy were off by a median factor of 10, and by up to 10⁵. The other 14 were off by a median factor of about 6,000, and by up to 10¹⁰ or more, nearly all too low, as were all 7 at attractive centres.", "barriers": "Missed. The cross-sections' own had a value for only 11, which missed by 0.02 eV on average, or as much as their size. Of the 16 classical barriers on the curves, 8 were under 0.1 eV, and the rest were 0.12 to 2.3 eV. So a high barrier or a small cross-section here doesn't show that the real capture is slow."}, "known_error": "A random sample, of 69 levels of 25 defects, was repeated in HSE06 in a cell about twice as large, at one k-point. In gaps over 2 eV the levels moved by 0.3% of the gap on average, the relaxation energies by 1.5% of their mean and the barriers by 5% of theirs. In narrower gaps those were 1.3%, 7% and 27%, the last mostly in a few cases. Cross-sections typically moved under twofold, but at worst by over 10⁵ (in Ge). By the later, fuller set of those repeats, about one in nine distances between the minima, and one in seven Huang–Rhys factors, moved by 10% or more. Searching 26 crossings in all coordinates changed their barriers by about 20% of their mean, and lowered 5 by over 0.1 eV. In a small cell, VASP's HSE06 repeated 172 sums of the two relaxation energies to 0.3% of their mean in the wider gaps, and to 0.5% in the narrower. In one more it ended in another electronic state, and was 55% higher. A barrier that rests on an extended curve is rough. Searching 61 defects again, with three times the random moves, found a lower state at 7 of their 183 stable charges (4%).", "definitions": "Q is the mass-weighted distance along the straight line from the higher charge's minimum (x = 0) to the lower's (x = 1). A charge's relaxation energy is its energy at the other's structure above its own minimum. Its phonon energy is from the cell's curvature along Q about that minimum, and its Huang–Rhys factor counts the phonons in its relaxation. A barrier on the curves is the least classical energy at which the two states meet, with the carrier at its band's edge. Tunnelling or a crossing off the line can make a real activation energy far lower, and a repulsive centre's field adds to it. Marcus's is (released − λ)²/4λ, for the mean relaxation energy λ, where the two are within twofold. A capture is inverted if it releases more than the final charge's relaxation energy. Light's energies are vertical ones, between the level and that band's edge. They're given where they lie in the gap and both charges keep the carrier on the defect, and don't show that it glows. A width is at half height, for a Gaussian. It takes one vibration along the line for all those in the cell, and so is narrower than they would give wherever soft and stiff ones both take part. A cross-section is for direct capture by many phonons alone, into one final structure, and is the coefficient over √(3kT/m), with the density-of-states mass. It leaves out capture through excited or hydrogen-like states, other vibrations, Auger capture and light, so a real one can be far larger. The carrier is taken to be in its band, though many oxides trap holes by themselves. A host's atom between the sites, with an empty site beside it, has sometimes just swung aside by about 1 Å, with its bonds whole. A small v is a vacancy.", "notes_with_values_in_HSE06_unless_they_name_another_method": ["In this host HSE06 traps a hole with no defect, about 0.24 eV from its band's edge. So a defect binds one only by as much as its level is deeper than that.", "Some of these results are doubtful; see the notes after them."], "band_gap_eV": {"HSE06": 4.21, "DD-r²SCAN": 5.54, "HISS": 5.39, "r²SCAN": 3.02}, "level_above_valence_band_eV": {"HSE06": 0.81, "DD-r²SCAN": 1.6, "HISS": 1.42, "r²SCAN": 0.21}, "distance_between_the_minima_u½Å": {"HSE06": 2.48, "DD-r²SCAN": 2.59, "HISS": 2.64, "r²SCAN": 0.8}, "longest_move_of_an_atom_Å": {"HSE06": 0.22, "DD-r²SCAN": 0.23, "HISS": 0.24, "r²SCAN": 0.05}, "part_of_each_relaxation_energy_from_ions_beyond_the_cell_eV": 0.3, "states": [{"charge": 0, "net_spin_μB": 1, "structure_in_HSE06": "One Ca lies on a 6-fold site of Ga, with 6 O at 2.14 to 2.32 Å. One Al lies on a 6-fold site of Ga, with 6 O at 1.88 to 1.96 Å. Those two atoms are 3.22 Å apart.", "relaxation_is_a_rough_one_from_an_extended_curve_in": "HSE06 and r²SCAN", "relaxation_energy_eV": {"HSE06": 0.92, "DD-r²SCAN": 1.21, "HISS": 1.32, "r²SCAN": 0.37}, "phonon_energy_meV": {"HSE06": 32, "DD-r²SCAN": 35, "HISS": 35, "r²SCAN": 29}, "Huang_Rhys_factor": {"HSE06": 23.0, "DD-r²SCAN": 30.0, "HISS": 33.0, "r²SCAN": 6.3}}, {"charge": -1, "net_spin_μB": 0, "structure_in_HSE06": "One Ca lies on a 6-fold site of Ga, with 6 O at 2.16 to 2.32 Å. One Al lies on a 6-fold site of Ga, with 6 O at 1.82 to 2.01 Å. Those two atoms are 3.08 Å apart.", "relaxation_energy_eV": {"HSE06": 1.31, "DD-r²SCAN": 1.45, "HISS": 1.51, "r²SCAN": 0.41}, "phonon_energy_meV": {"HSE06": 39, "DD-r²SCAN": 40, "HISS": 40, "r²SCAN": 39}, "Huang_Rhys_factor": {"HSE06": 30.0, "DD-r²SCAN": 33.0, "HISS": 34.0, "r²SCAN": 6.7}}], "electron_capture": {"reaction": "Al_Ga–Ca_Ga(0) + e⁻ → Al_Ga–Ca_Ga(-1)", "centre": "neutral", "energy_released_eV": {"HSE06": 3.39, "DD-r²SCAN": 3.95, "HISS": 3.97, "r²SCAN": 2.81}, "barrier_rests_on_an_extended_curve_in": "r²SCAN", "Marcus's_barrier_eV": {"HSE06": 1.16, "DD-r²SCAN": 1.28, "HISS": 1.15, "r²SCAN": "over 2.5"}, "emitted_light_eV": {"HSE06": 2.08, "DD-r²SCAN": 2.49, "HISS": 2.46, "r²SCAN": 2.39}, "its_width_at_0_K_eV": {"HSE06": 0.59, "DD-r²SCAN": 0.61, "HISS": 0.62, "r²SCAN": 0.41}, "absorbed_light_that_frees_the_carrier_eV": {"DD-r²SCAN": 5.16, "HISS": 5.29}, "doubts_on_the_cross_section": "The coupling along the line is very weak, as it is where symmetry forbids it, so other vibrations, or a band just past the edge, may carry the capture.", "direct_multiphonon_cross_section_at_300_K_cm²": {"HSE06": "under 1e-24", "DD-r²SCAN": "under 1e-24", "HISS": "under 1e-24", "r²SCAN": "under 1e-24"}, "in_HSE06": {"coupling_eV_per_u½Å": 0.0025, "coupling_taken_at": "Al_Ga–Ca_Ga(0)", "Sommerfeld_factor_at_300_K": 1.0}}, "hole_capture": {"reaction": "Al_Ga–Ca_Ga(-1) + h⁺ → Al_Ga–Ca_Ga(0)", "centre": "attractive", "energy_released_eV": {"HSE06": 0.81, "DD-r²SCAN": 1.6, "HISS": 1.42, "r²SCAN": 0.21}, "barrier_rests_on_an_extended_curve_in": "HSE06, DD-r²SCAN, HISS and r²SCAN", "barrier_on_the_curves_eV": {"HSE06": 0.0, "DD-r²SCAN": 0.03, "HISS": 0.0, "r²SCAN": 0.02}, "Marcus's_barrier_eV": {"HSE06": 0.02, "DD-r²SCAN": 0.01, "HISS": 0.0, "r²SCAN": 0.02}, "emitted_light_eV": {"DD-r²SCAN": 0.39, "HISS": 0.1}, "absorbed_light_that_frees_the_carrier_eV": {"HSE06": 2.13, "DD-r²SCAN": 3.05, "HISS": 2.93, "r²SCAN": 0.63}, "doubts_on_the_cross_section": "A value over 1.1e-14 cm² passes what s-wave scattering allows at 300 K, so it only shows that the capture is very fast.", "direct_multiphonon_cross_section_at_300_K_cm²": {"HSE06": 1.6e-12, "DD-r²SCAN": 8.7e-13, "HISS": 1.7e-12, "r²SCAN": 1.5e-13}, "its_range_among_the_hybrids_in_decades": 0.3, "in_HSE06": {"coupling_eV_per_u½Å": 0.045, "coupling_taken_at": "Al_Ga–Ca_Ga(0)", "Sommerfeld_factor_at_300_K": 28.0, "coefficient_at_300_K_cm³_per_s": 9.4e-06, "cross_section_cm²": {"150 K": 3.5e-12, "450 K": 9.2e-13}, "its_activation_energy_near_300_K_eV": -0.03}}, "agreement_between_methods": {"the_level_lies": {"in the gap's lower half": "HSE06, DD-r²SCAN, HISS and r²SCAN"}, "the_lower_barrier_on_the_curves_is": {"the hole's": "HSE06, DD-r²SCAN, HISS and r²SCAN"}, "the_electron's_capture_is": {"inverted": "HSE06, DD-r²SCAN, HISS and r²SCAN"}, "the_hole's_capture_is": {"not inverted": "HSE06 and r²SCAN", "inverted": "DD-r²SCAN and HISS"}, "range_of_λ_among_the_hybrids_as_percent_of_its_mean": 23}, "atoms_in_HSE06": {"orbital_that_takes_the_carrier": "By Löwdin's projections at x = 0.5 and one k-point, which can make like atoms differ, it has 65% on O6 (mostly p), 8% on O3 (mostly p) and 6% on O11 (mostly p), and 3% on the half of the atoms that is furthest from the defect.", "bonds_and_near_distances_that_change_most_Å_from_0_to_-1": ["O6–Al1 1.958 → 1.822", "Ga2–O6 1.922 → 1.796", "O6–Ca1 2.324 → 2.200", "O2–Al1 1.896 → 2.013", "O4–Ga1 2.115 → 2.034", "Ga2–O12 1.816 → 1.871"], "columns": "atom | place at x = 0, in Å from the defect's middle | move to x = 1, in Å | moments at x = 0 and 1, in μB | Bader charges likewise", "nearest_atoms": ["Ca1 | -0.01 1.60 -0.09 | 0.02 -0.04 -0.04 | 0.01 0.00 | 1.59 1.58", "Al1 | 0.01 -1.60 0.09 | 0.01 0.09 -0.12 | 0.01 0.00 | 2.59 2.59", "O1 | 0.31 -3.00 -1.14 | 0.01 0.00 -0.03 | 0.00 0.00 | -1.44 -1.44", "O2 | -0.15 -2.99 1.38 | 0.00 0.01 -0.04 | 0.00 0.00 | -1.45 -1.42", "O3 | -1.82 -1.43 -0.39 | -0.04 -0.03 0.02 | 0.07 0.00 | -1.40 -1.43", "O4 | 1.87 -1.49 0.58 | 0.02 -0.03 0.04 | 0.02 0.00 | -1.43 -1.42", "O5 | -0.12 -0.17 1.39 | 0.00 0.01 0.01 | 0.00 0.00 | -1.45 -1.44", "O6 | 0.32 -0.32 -1.35 | 0.12 0.06 0.07 | 0.78 0.00 | -0.90 -1.48", "O7 | -2.12 1.58 -0.45 | -0.01 0.00 0.02 | 0.01 0.00 | -1.36 -1.37", "O8 | 0.49 3.35 -1.31 | 0.01 0.01 -0.01 | 0.00 0.00 | -1.36 -1.37", "O9 | 2.07 1.55 0.74 | 0.01 0.02 0.02 | 0.00 0.00 | -1.37 -1.37", "O10 | -0.12 3.27 1.44 | 0.00 0.00 -0.01 | 0.00 0.00 | -1.36 -1.36", "Ga1 | 1.77 -3.00 2.06 | -0.01 0.02 -0.03 | 0.00 0.00 | 2.05 2.05", "Ga2 | -0.16 0.02 -3.18 | 0.07 -0.02 0.20 | 0.01 0.00 | 1.98 1.97", "O11 | 2.76 -1.44 -2.42 | 0.07 -0.03 -0.03 | 0.04 0.00 | -1.33 -1.34", "O12 | 1.26 0.06 -4.32 | -0.01 0.00 0.03 | 0.00 0.00 | -1.34 -1.35"]}, "curves_in_HSE06": {"columns": "x | Q in u½Å | the cell's energy in eV above its own minimum, of Al_Ga–Ca_Ga(0) | of Al_Ga–Ca_Ga(-1). Brackets mark a point that the curve leaves out, as one charge's electrons are changing their state there or before it, and a dash one that wasn't obtained.", "points": ["-1.82 | -4.50 | 2.601 | 6.871", "-1.33 | -3.30 | 1.398 | 4.922", "-0.87 | -2.16 | 0.600 | 3.300", "-0.43 | -1.08 | 0.148 | 2.011", "0.00 | 0.00 | 0.000 | 1.015", "0.25 | 0.62 | 0.047 | 0.583", "0.50 | 1.24 | 0.181 | 0.265", "0.75 | 1.86 | 0.367 | 0.068", "1.00 | 2.48 | (0.530) | 0.000", "1.36 | 3.38 | (0.747) | 0.149", "1.72 | 4.27 | – | 0.611", "2.08 | 5.16 | – | 1.410", "2.45 | 6.09 | – | 2.610"]}, "host_crystal": {"primitive_cell_Å": ["0.0000 3.0398 0.0000", "-1.3888 0.0000 5.6410", "6.1283 -1.5199 0.0022"], "supercell_matrix": [[-2, -2, -1], [-4, 1, 0], [1, -1, -2]], "nearest_image_Å": 12.6, "means_over_directions_in_r²SCAN": {"optical_permittivity": 3.78, "static_permittivity": 11.0, "mean_longitudinal_optical_phonon_meV": 80}, "masses_of_one_band_and_valley_in_HSE06": {"electron": {"density_of_states": 0.27, "harmonic_mean": 0.27}, "hole": {"density_of_states": 3.7, "harmonic_mean": 3.6}}}, "notes_on_the_results": {"notes_with_values_in_HSE06_unless_they_name_another_method": ["In DD-r²SCAN the carrier changes its orbital on the defect between the minima. The curves keep to one orbital, so barriers beyond that change are less sure."]}, "run_times": ["HSE06 relaxation and search for lower electronic states in our DFT code, 3 runs (170 atoms): 20 to 27 s each on one H100.", "HSE06 in our DFT code: both charges' relaxations, the points of both curves, and the searches for lower electronic states (170 atoms): 243 s on one H100.", "HSE06 relaxation of the perfect supercell, and band edges in the primitive cell, in our DFT code (170 atoms): 19 s on one H200.", "HSE06 electron–phonon couplings with the band edges in our DFT code (170 atoms): 175 s on one H100.", "DD-r²SCAN in our DFT code: both charges' relaxations, the points of both curves, and the searches for lower electronic states (170 atoms): 269 s on one H100.", "DD-r²SCAN relaxation of the perfect supercell, and band edges in the primitive cell, in our DFT code (170 atoms): 17 s on one H200.", "HISS in our DFT code: both charges' relaxations, the points of both curves, and the searches for lower electronic states (170 atoms): 300 s on one H100.", "HISS relaxation of the perfect supercell, and band edges in the primitive cell, in our DFT code (170 atoms): 51 s on one H200.", "r²SCAN in our DFT code: both charges' relaxations, the points of both curves, and the searches for lower electronic states (170 atoms): 1,029 s on 32 vCPUs (Intel Xeon 6975P-C).", "r²SCAN relaxation of the perfect supercell, and band edges in the primitive cell, in our DFT code (170 atoms): 20 s on 32 vCPUs (AMD EPYC)."]}